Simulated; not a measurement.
{"formula": "Sr4Hf3O10", "space_group": "I4/mmm", "property": "vacancy", "of": {"defect": "O vacancy", "charge": 0}, "method": {"name": "r²SCAN supercell, relaxed in a fixed cell", "program": "dft", "known_error": "In 25 pure metals the vacancy's energy was 0.3 eV from the measured one on average and up to 1.1 eV off, and O's in twelve oxides 0.8 eV and up to 1.9; no alloy or metallic compound was checked, and of magnetic compounds only two oxides, whose O vacancies were 0.3 and 0.9 eV too high."}, "notes": ["Only the neutral defect was calculated, though in a crystal with a gap a charged one may cost less.", "An element's sites are numbered in the order in which the structure lists them.", "The values leave out spin–orbit coupling.", "The remaining notes are on the crystal's structure and ground state.", "The gap in r²SCAN is typically 20 to 30% too narrow, by our tests."], "caution": "The crystal's structure or ground state is in some doubt; see the notes after the results.", "values": {"formation_energy_with_its_atom_put_in_its_element_eV": null, "element_as": null, "change_of_net_moment_muB": null}, "structure": {"cell": {"a": 4.112, "c": 29.121}, "sites": [["Sr", "4e", 0, 0, 0.2957], ["Sr", "4e", 0, 0, 0.4303], ["Hf", "2a", 0, 0, 0], ["Hf", "4e", 0, 0, 0.1424], ["O", "4c", 0, 0.5, 0], ["O", "4e", 0, 0, 0.0708], ["O", "4e", 0, 0, 0.2132], ["O", "8g", 0, 0.5, 0.1409]], "relaxed_in": "r²SCAN", "starting_structure": "a calculated one from the Materials Cloud three-dimensional crystals database, as copied in the data set Massive Atomic Diversity"}, "ground_state": {"method": "r²SCAN", "program": "dft", "energy_above_hull_meV_per_atom": 30, "magnetic_order": "none"}, "notes_on_the_results": {"notes": ["Its energy isn't settled. The crystal itself has a lower form, into which the defect lets it relax. With the atom put back, the supercell of 136 atoms relaxes to 22 meV per atom under the crystal, or 3.04 eV in all. There O has moved furthest, by 0.38 Å, and to within 0.1 Å the space group is P2_1/c. In a supercell of 136 atoms that repeats every 11.6 Å, the calculation gave 7.07 eV for the vacancy on O4, against O₂ molecules. The vacancy is set against the supercell relaxed without it, which lies 3.04 eV under the undistorted crystal. A lone vacancy's energy in this crystal may be very different, so nothing here counts as a value. A learned potential (PET-OMat) finds the crystal itself ready to distort, as DFT does, so DFT started from the undistorted crystal. Other minima weren't looked for, and one may be lower.", "The remaining notes are on the crystal's structure and ground state.", "Another structure of this formula, one from the Materials Project in space group Cmce, lies 20 meV per atom below the crystal."]}, "run_times": {"this_property": ["The learned potential PET-OMat, relaxations of a supercell with a vacancy (135 atoms, 4 defect positions): 2.3 min on 16 vCPUs (Intel Xeon).", "r²SCAN relaxation in a fixed cell, 5 runs (4 k-points): from 75 s (136 atoms, 6 steps) to 3.0 min (135 atoms, 11 steps) on 16 vCPUs (AMD EPYC), summing to 10 min.", "r²SCAN single point, 10 runs: from 84 s to 2.7 min (both of those: 135 atoms, 4 k-points, spin-polarised) on 16 vCPUs (AMD EPYC), summing to 19 min.", "r²SCAN single point, 2 runs (17 atoms): 15 s (96 k-points) and 15 s (32 k-points) on 4 vCPUs (AMD EPYC).", "Together these used 8.5 vCPU-hours.", "Its runs, timed or not, include those on the perfect crystal, but not any shared ones behind its element's energy."]}}